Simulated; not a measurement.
{"formula": "SrAg2Ga6", "space_group": "Immm", "property": "Bader charges", "method": {"name": "r²SCAN, with Bader's analysis of the density", "program": "our DFT code", "known_error": "In our tests on over 100 crystals, our DFT code's and VASP's mean charges of an element differed by 0.01 e in the median, and by about 0.3 e at most, in perchlorates, where our DFT code's match a calculation with all the electrons."}, "notes": ["A Bader charge is not an oxidation state: in a salt it's usually smaller, and in an alloy it also counts how the atoms share the space.", "Our own script averages the atoms' charges, and gives any maximum of the density on a bond between two like atoms of a non-metal or metalloid to those atoms.", "Electrons between the atoms, as in an electride, count as an atom's unless the density has a maximum there."], "structure": {"cell": {"a": 4.3, "b": 7.348, "c": 11.755}, "sites": [["Sr", "2a", 0, 0, 0], ["Ag", "4j", 0.5, 0, 0.3842], ["Ga", "4h", 0, 0.1698, 0.5], ["Ga", "8l", 0, 0.3083, 0.3034]], "relaxed_in": "r²SCAN", "starting_structure": "a calculated one from the Alexandria database"}, "values": {"mean_charges_e": {"Sr": 1.4, "Ag": -0.15, "Ga": -0.18}, "mean_basin_volumes_Å3": {"Sr": 20.1, "Ag": 20.0, "Ga": 21.0}}, "ground_state": {"method": "r²SCAN", "program": "our DFT code", "energy_above_hull_meV_per_atom": 100, "magnetic_order": "none"}, "run_times": {"this_property": ["Our DFT code, r²SCAN single point with Bader charges (9 atoms, 540 k-points): 47 s on 4 vCPUs (Intel Xeon)."]}}